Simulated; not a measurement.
{"step": "SiO* → O* + Si*", "face": "Rh(111)", "about": "Part of a survey of atoms and small clusters of C, B, Si and P, some with N or O, which a precursor or co-reactant might leave in the thermal atomic layer deposition of Rh on itself. The slab was cut from the crystal at rev-vdW-DF2's lattice (a = 3.811 Å), and is 6.6 Å thick, with its lowest 50% of atoms held. In rev-vdW-DF2's tests of this slab with Cl, CO and an adatom, a finer k-mesh than the energies' moved an energy of adsorption by up to 0.01 eV (0.6%), a wider cell (where the site was the same) by 0.04 eV (2.1%), and more held layers by 0.06 eV (3.0%), where the percentages are of those energies' mean size. The clean slab has no moment in rev-vdW-DF2, but r²SCAN+rVV10 has a magnetic state that is 3 meV an atom lower, which isn't used.", "method": "Plane-wave PAW DFT in our DFT code. rev-vdW-DF2 made the structures and vibrations, from starts that learned potentials proposed, and r²SCAN+rVV10, optB88-vdW and RPBE are single points on those structures. optB88-vdW is close kin to rev-vdW-DF2, so their agreement shows little, and RPBE has no dispersion, so it binds large fragments too weakly. A star marks what is adsorbed. Each fragment is alone in its cell on a clean face, where a film that grows is crowded and rough. Energies are electronic, with no zero-point energy unless they say so. The slab is Rh64, with its lowest 32 atoms held, in a cell of 1.01 nm² by 22.5 Å, with a dipole correction. Its k-mesh is 2×2 shifted for structures and 3×3 shifted for energies, which are extrapolated from a Gaussian smearing of 0.2 eV. Each energy had a search for lower electronic states. rev-vdW-DF2's also tested for a magnet, and the other methods have spin only where it found one. Wavenumbers are with the slab held still, so by the reduced mass the stretch of a bond to one of its atoms is too low, by up to about half where that atom is much the lighter. Reactants and products are each at their lowest found, and apart, from runs that aren't among those timed here. Free molecules and solids were relaxed in rev-vdW-DF2 too, in cells and meshes of their own, and each method has one cutoff for them and the slab. Atoms count as bonded within 1.22 times the sum of their covalent radii plus 0.1 Å, and hollows of different stacking aren't told apart.", "search": "The learned potential PET-MAD began 18 scans and 40 guesses with the bonds half made, and refined the lowest, which it also tried at 24 other places. Another learned potential climbed from 32 copies of the lowest tops. DFT tried 3 of the lowest paths, and a lower one may exist. Moves between sites and conformers are taken to be faster than the step. One calculator jumped between all these structures, which is the likely cause of any warning on its trajectory's energy.", "known_errors": ["Against 15 barriers of small molecules on Ru, Rh, Ir and NiAl, derived from measurements (three are those of functionals that match molecular beams, one of them RPBE), the mean absolute error was 0.41 eV (46% of the mean size) in rev-vdW-DF2, 0.50 (55%) in r²SCAN+rVV10, 0.35 (39%) in optB88-vdW and 0.16 (18%) in RPBE. On average rev-vdW-DF2 put the 7 from the gas 0.56 eV (77%) too low, the 5 splittings on the surface 0.29 eV (31%) too low and the 3 recombinations 0.28 eV (22%) too high. In rev-vdW-DF2, 29 differences between them of over 0.2 eV (0.87 on average) were 58% off, and 86% had the right sign. So rev-vdW-DF2 missed our pass mark (0.2 eV and 25%, with differences under 50% off and 85% right in sign). RPBE met it. Trends between faces are barely tested. No measured case had a halogen, a precursor or a large ligand, or was on Mo or a silicide.", "No measured case had B, Si, P, a bare cluster or a C–C scission, and the error in an energy of formation grows with each atom.", "A random 162 steps were searched again on PET-MAD alone, about three times as hard and from another seed. In rev-vdW-DF2 its top was over 0.1 eV lower (about 14% of a typical barrier) in 24, and that much higher in 11. Only 10 of the lower ones were converged saddles that lead to the products, and those were at most 0.5 eV lower.", "As a test of the program alone, VASP made r²SCAN+rVV10 single points on the same structures for 1099 steps of smaller fragments without spin. Its barriers differed from our DFT code's by a mean 0.004 eV (0.6% of their mean size), and by at most 0.03."], "outcome": "The top is a saddle that was converged on DFT's forces, with a negative curvature along its mode. DFT relaxations from its two sides gave the structures before and after it. Those could stop at 0.05 eV/Å, so either may be a shelf and no true minimum.", "top_above_the_reactants_eV": {"rev-vdW-DF2": 1.03, "r²SCAN+rVV10": 1.13, "optB88-vdW": 1.06, "RPBE": 1.4, "range": "0.37 eV, 32% of their mean size (0.10 eV without RPBE)"}, "top_above_the_free_molecule_eV": {"rev-vdW-DF2": -1.86, "r²SCAN+rVV10": -2.26, "optB88-vdW": -1.75, "RPBE": -1.09, "range": "1.17 eV, 67% of their mean size (0.51 eV without RPBE)", "signs": "agree"}, "reaction_energy_eV": {"rev-vdW-DF2": 0.31, "r²SCAN+rVV10": 0.26, "optB88-vdW": 0.37, "RPBE": 0.69, "range": "0.43 eV, 106% of their mean size (0.11 eV without RPBE)", "signs": "agree"}, "rates": {"about": "By transition-state theory, at kT/h over the highest in free energy of the top and the two sides, with no tunnelling, diffusion or count of equivalent paths. Where two fragments meet, a constant is per site, and is to be multiplied by both coverages. The adsorbate's atoms vibrate harmonically on a rigid slab, with imaginary modes and those under 50 cm⁻¹ raised to that, which understates the entropy of what is loosely bound.", "°C": [200, 300, 400], "forward": {"rev-vdW-DF2_zero_point_change_to_the_top_eV": -0.03, "rev-vdW-DF2_prefactor_over_the_top_at_300_°C_per_s": "1.4e+12", "log10_rate_constant_per_s": {"rev-vdW-DF2": [1.5, 3.4, 4.7], "r²SCAN+rVV10": [0.5, 2.5, 4.0], "optB88-vdW": [1.1, 3.1, 4.4], "RPBE": [-2.4, 0.2, 2.0], "range": [3.9, 3.2, 2.7], "range_without_RPBE": [1.0, 0.9, 0.7]}}, "backward": {"rev-vdW-DF2_zero_point_change_to_the_top_eV": -0.03, "rev-vdW-DF2_prefactor_over_the_top_at_300_°C_per_s": "1.2e+13", "log10_rate_constant_per_s": {"rev-vdW-DF2": [5.7, 7.1, 8.0], "r²SCAN+rVV10": [4.2, 5.8, 6.9], "optB88-vdW": [6.0, 7.2, 8.2], "RPBE": [5.8, 7.1, 8.0], "range": [1.8, 1.4, 1.3], "range_without_RPBE": [1.8, 1.4, 1.3]}}, "from_the_gas": {"about": "Of an ideal gas that is trapped at every collision, and then either leaves or takes this step, on 15 sites a nm².", "collisions_per_site_and_s_at_10_Pa": [12000.0, 11000.0, 10000.0], "log10_chance_per_collision": {"rev-vdW-DF2": [0.0, 0.0, 0.0], "r²SCAN+rVV10": [0.0, 0.0, 0.0], "optB88-vdW": [0.0, 0.0, 0.0], "RPBE": [0.0, 0.0, 0.0], "range": [0.0, 0.0, 0.0], "range_without_RPBE": [0.0, 0.0, 0.0]}}}, "in_rev-vdW-DF2": {"apart": {"SiO*": "Si to 3 Rh", "O*": "O to 3 Rh", "Si*": "Si to 3 Rh"}, "along_the_path": {"before": {"eV_against_the_top_on_the_structures_mesh": -0.39, "parting_O1–Si2_Å": 1.68, "bonded": "O to 2 Rh; Si to 4 Rh"}, "top": {"eV_against_the_top_on_the_structures_mesh": 0.0, "parting_O1–Si2_Å": 2.19, "bonded": "O to 3 Rh; Si to 3 Rh"}, "after": {"eV_against_the_top_on_the_structures_mesh": -0.43, "parting_O1–Si2_Å": 3.11, "bonded": "O to 3 Rh; Si to 3 Rh"}}, "at_the_top": {"bonds_to_the_slab_Å": {"O1–Rh(s)": [2.01, 2.08, 2.19], "Si2–Rh(s)": [2.29, 2.35, 2.69]}, "own_bonds_Å": {"O1–Si2": 2.19}, "bader_charge_e": 0.01, "bader_charges_e": {"O1": -0.88, "Si2": 0.89}, "work_function_eV": {"clean": 5.43, "with_it": 5.39}, "d_band_centre_of_the_bonded_atoms_when_clean_eV": -1.77, "largest_move_of_a_slab_atom_Å": 0.09, "wavenumbers_cm-1": "257i 121 212 312 329 439", "structure_Å": "O1 0.00 0.00 1.42; Si2 0.94 1.93 1.86; Rh(s) -1.36 0.62 0.07; Rh(s) 0.01 -1.73 0.07; Rh(s) 1.43 0.57 0.02; Rh(s) -0.02 3.00 0.07; Rh(s) 2.70 2.93 0.08"}}, "notes": ["No barrier was sought between the gas and its adsorbed state."], "run_times": ["a search for a fragment's poses with the learned potential PET-MAD (66 atoms): 162 s on 16 vCPUs (Intel Xeon).", "a search for a step's saddles with the learned potential PET-MAD (66 atoms): 558 s on 16 vCPUs (Intel Xeon).", "rev-vdW-DF2 search for a saddle and its ends in our DFT code, with the learned potential PET-MAD choosing the steps, 2 runs (66 atoms): 412 to 1,133 s each on 16 vCPUs (AMD EPYC, Intel Xeon).", "rev-vdW-DF2 relaxation of a slab in our DFT code (64 atoms): 27 s on 16 vCPUs (AMD EPYC).", "rev-vdW-DF2 single point on a slab in our DFT code, with a search for lower electronic states, 3 runs (64 to 66 atoms): 21 to 254 s each on 16 vCPUs (AMD EPYC).", "r²SCAN+rVV10 single point on a slab in our DFT code, with a search for lower electronic states, 2 runs (64 to 66 atoms): 103 to 120 s each on 16 vCPUs (AMD EPYC).", "optB88-vdW single point on a slab in our DFT code, with a search for lower electronic states, 2 runs (64 to 66 atoms): 43 to 65 s each on 16 vCPUs (AMD EPYC, Intel Xeon).", "RPBE single point on a slab in our DFT code, with a search for lower electronic states, 2 runs (64 to 66 atoms): 26 to 68 s each on 16 vCPUs (AMD EPYC, Intel Xeon).", "searches for saddles and their ends with a learned potential, and not DFT (66 atoms): 11 s on one shared H100.", "rev-vdW-DF2 force constants of an adsorbate by finite differences in our DFT code (66 atoms): 158 s on 16 vCPUs (AMD EPYC)."]}